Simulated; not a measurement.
{"formula": "TaIrTe4", "space_group": "Cm", "property": "band gap", "method": {"name": "HSE06, without phonons or spin–orbit coupling, but for the values that name the coupling", "program": "dft", "known_error": "In our tests HSE06 closed several narrow gaps, of up to 0.3 eV, and an optical one of 0.75 eV. A zero can also be false where the real crystal has a lower symmetry."}, "notes": ["The calculation keeps the crystal's symmetry, so it could miss a gap that needs orbitals or charges to order, or atoms to pair."], "caution": "The crystal's structure or ground state is in some doubt; see the notes after the results.", "structure": {"cell": {"a": 13.897, "b": 3.819, "c": 6.25, "beta": 103.97}, "sites": [["Ir", "2a", 0, 0, 0], ["Ta", "2a", 0.489, 0, 0.6137], ["Te", "2a", 0.0995, 0, 0.4322], ["Te", "2a", 0.3974, 0, 0.1462], ["Te", "2a", 0.6358, 0, 0.971], ["Te", "2a", 0.8486, 0, 0.6346]], "relaxed_in": "r²SCAN+rVV10", "starting_structure": "a calculated one from the Alexandria database"}, "values": {"band_gap_eV": 0.0, "band_gap_with_spin_orbit_eV": 0.0}, "ground_state": {"method": "r²SCAN+rVV10", "program": "dft", "energy_above_hull_meV_per_atom": 9, "band_gap_eV": 0.0, "band_gap_with_spin_orbit_eV": 0.0, "magnetic_order": "none"}, "notes_on_the_results": {"notes": ["The valence and conduction bands overlap, by at least 0.04 eV.", "When HSE06 is made self-consistent with spin–orbit coupling, any gap is still under 0.05 eV.", "The remaining notes are on the crystal's structure and ground state.", "The crystal lies 9 meV per atom above another structure of this formula, one from the Materials Project in space group Pmn2_1."]}, "run_times": {"this_property": ["HSE06 single point with band energies (6 atoms, 135 k-points, bands at 5 k-points): 42 s on 16 vCPUs (AMD EPYC).", "HSE06 single point (6 atoms, 135 k-points): 20 s on 16 vCPUs (AMD EPYC).", "HSE06+SOC single point with band energies (6 atoms, 135 k-points, bands at 3 k-points): 4.7 min on 16 vCPUs (AMD EPYC).", "Together these used 92 vCPU-minutes."]}}